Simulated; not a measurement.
{"formula": "Ni0.5Zn0.5Pt", "space_group": "P4/mmm", "property": "random alloy", "of": {"alloy": "Ni1-xZnxPt", "x": 0.5}, "method": {"name": "r²SCAN on a special quasirandom cell of 64 atoms, at 0 K and without the entropy of mixing", "program": "The DFT code, and icet 4.0 for the arrangement", "known_error": "We have no test on such alloys, and in our tests on eight alloys of two metals, the mixing energy missed the measured or fitted one by 17 meV per atom on average, and by 48 in Cu–Au."}, "notes": ["The cell's spins were started in the ferromagnetic order that was found for NiPt. No other start was tried, so a lower state may exist, and a real alloy's spins may be disordered. The mixing energy is taken from each end member's own lowest state, which for PtZn has no moments.", "In our tests on metals, r²SCAN made strong magnets' moments 14% too large on average, and gave moments to many that have no magnetic order, which can also shift a mixing energy.", "Spin–orbit coupling is left out, though it is strong on Pt, and can change or remove the moments, and with them the order and any gap.", "The distances are means over each shared site's 12 nearest atoms.", "The formation energy is relative to ferromagnetic fcc Ni, hcp Zn and fcc Pt."], "structure": {"cell": {"a": 2.78, "c": 3.538}, "sites": [[{"Ni": 0.5, "Zn": 0.5}, "1a", 0, 0, 0], ["Pt", "1d", 0.5, 0.5, 0.5]], "relaxed_in": "r²SCAN", "starting_structure": "one between the relaxed NiPt and PtZn, both begun in the structure of NiPt, which is a calculated one from the Materials Project"}, "values": {"mixing_energy_meV_per_atom": 13.1, "interaction_parameter_eV_per_shared_site": 0.104, "formation_energy_eV_per_atom": -0.369, "net_spin_moment_μB_per_atom": 0.3, "mean_sizes_of_spin_moments_in_atomic_spheres_μB": {"Ni": 0.99, "Pt": 0.16}, "density_g_per_cm3": 15.62, "volume_Å3_per_atom": 13.67, "volume_above_vegards_law_percent": 0.3, "mean_nearest_neighbour_distances_Å": {"Ni–Ni": 2.75, "Ni–Zn": 2.77, "Ni–Pt": 2.64, "Zn–Zn": 2.83, "Zn–Pt": 2.65}}, "ground_state": {"method": "r²SCAN", "program": "dft", "energy_above_hull_meV_per_atom": 13}, "notes_on_the_results": {"notes": ["The mixing energy takes the end members on the cell's own k-points, and would be 13.1 meV per atom with them on their usual meshes. In our tests on small cells of metals, the k-points left errors of up to 4 meV per atom in the mixing energy.", "The structure is the supercell's average, in NiPt's symmetry, and the atoms lie up to 0.09 Å from its sites. A learned potential took the relaxation's first steps, and DFT finished it.", "Another structure of this formula, one from Alexandria in space group Cmmm, lies 7 meV per atom below the crystal. That structure has a formation energy of −0.376 eV per atom and 13.6 Å³ per atom, and is listed with 4 atoms in its primitive cell. On its own mesh of k-points, that structure's gap is zero in r²SCAN."]}, "run_times": {"this_property": ["r²SCAN single point, 14 runs: from 4 s (2 atoms, 2,592 k-points, light settings) to 17 s (8 atoms, 648 k-points, spin-polarised, light settings) on 4 vCPUs, summing to 2.7 min.", "r²SCAN relaxation, 5 runs (spin-polarised): from 12 s (2 atoms, 3,380 k-points, 5 steps) to 37 s (2 atoms, 7,514 k-points, 5 steps) on 4 vCPUs, summing to 2.1 min.", "r²SCAN relaxation (4 atoms, 3,888 k-points, spin-polarised, 7 steps): 27 s on 16 vCPUs (AMD EPYC).", "r²SCAN single point (2 atoms, 2,592 k-points, spin-polarised, light settings): 7 s on 4 vCPUs (AMD EPYC).", "r²SCAN single point with band energies (2 atoms, 7,776 k-points, bands at 648 k-points, spin-polarised): 42 s on 4 vCPUs (AMD EPYC 7R43).", "r²SCAN single point with density of states (2 atoms, 5,324 k-points, spin-polarised): 25 s on 4 vCPUs (Intel Xeon Platinum 8488C).", "r²SCAN+SOC single point with density of states (2 atoms, 5,324 k-points): 13 s on one H100 GPU.", "The learned potential PET-MAD, first guess at the structure, which DFT may not use (2 atoms): 10 s on 4 vCPUs (Intel Xeon).", "r²SCAN single point, 7 runs (2 atoms): from 3 s (288 k-points, spin-polarised) to 58 s (3,840 k-points, spin-polarised) on 4 vCPUs (AMD EPYC), summing to 92 s.", "r²SCAN single point (64 atoms, 120 k-points, spin-polarised): 21 min on 16 vCPUs (Intel Xeon).", "r²SCAN relaxation, 3 runs (2 atoms, 6 steps): from 6 s (1,280 k-points) to 13 s (7,436 k-points) on 4 vCPUs (AMD EPYC), summing to 26 s.", "r²SCAN relaxation (64 atoms, 48 k-points, spin-polarised, 5 steps): 20 min on 16 vCPUs (Intel Xeon).", "r²SCAN single point with band energies (2 atoms, 1,536 k-points, bands at 580 k-points): 5 s on 4 vCPUs (AMD EPYC).", "The learned potential PET-OMat, relaxations of the shaken end members, with the choice of their supercell (64 atoms): 18 s on 4 vCPUs (AMD EPYC).", "icet and the learned potential PET-OMat, search for a special quasirandom structure, and its relaxation to start DFT from (64 atoms): 27 s on 4 vCPUs (AMD EPYC).", "Together these used 12 vCPU-hours and 13 s of an H100.", "Of these, the runs added for a random alloy's supercell (methods run: r²SCAN, a learned potential) used 12 vCPU-hours.", "A calculation may also rest on runs that weren't added for it.", "Its runs, timed or not, include those on its pure end members."]}}